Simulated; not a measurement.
{"formula": "La7Rh5In6Ge3", "space_group": "P-6", "property": "relaxed structure and formation energy", "method": {"name": "r²SCAN", "program": "dft", "known_error": "On alloys and other crystals with few anions or none in our tests, it missed measured formation enthalpies by 0.05 eV per atom and volumes by 1.5% on average. Its competing phases and elements may have used any of our builds. Put on one zero, their energies agreed within 0.13 meV per atom in nine of ten, but about one magnetic run in fifty ended in another state."}, "notes": ["A learned potential took the relaxation's first steps, and DFT finished it. No distortion of lower symmetry was looked for, except any that an order of spins or orbitals brings, so the crystal may be unstable against one.", "The hull is built from a list of measured and predicted phases of these elements, in the same method. Most of those were relaxed by a learned potential and then loosely by DFT, which in a few left the potential's cell as it was.", "In our tests the cohesive energies of 22 transition metals missed by 0.4 eV per atom on average, and a compound carries its elements' errors in proportion.", "The states at the Fermi level are averaged over about 0.1 eV.", "A label such as La1 counts that element's sites, in the structure's order.", "The formation energy is relative to double hcp La, fcc Rh, tetragonal In and diamond Ge.", "Our list of phases has no other structure of this formula, so none was compared."], "values": {"formation_energy_eV_per_atom": -0.856, "energy_above_hull_meV_per_atom": 3, "cohesive_energy_eV_per_atom": 4.7, "band_gap_eV": 0.0, "states_at_fermi_level_per_eV_per_atom": 0.73, "unenhanced_sommerfeld_coefficient_mJ_per_K2_per_mol_of_atoms": 1.72, "density_g_per_cm3": 7.82, "volume_Å3_per_atom": 24.2, "magnetic_order": "none", "dimensions_of_bonding": 3, "is_polar": false, "nearest_neighbours_Å": {"Rh–Ge": 2.53, "Rh–In": 2.79, "La–Rh": 3.0, "La–Ge": 3.13}, "neighbours": {"La1": "6 Ge at 3.25 Å, 6 Rh at 3.36 Å and 6 La (3 at 4.02 and 3 at 4.07 Å)", "La2": "3 Rh (2 at 3.08 and 1 at 3.27 Å), 2 Ge at 3.13 Å, 6 In (2 at 3.42, 2 at 3.52 and 2 at 3.56 Å) and 1 La at 3.92 Å", "La3": "3 Rh (2 at 3.00 and 1 at 3.20 Å), 2 Ge at 3.16 Å, 6 In (2 at 3.44, 2 at 3.54 and 2 at 3.56 Å) and 6 La at 3.92 to 4.24 Å", "Rh1 and Rh2": "6 In at 2.81 Å and 3 La at 3.20 to 3.27 Å", "Rh3": "2 Ge at 2.53 and 2.54 Å, 1 In at 2.79 Å and 6 La (2 at 3.00, 2 at 3.08 and 2 at 3.36 Å)", "In1": "2 Rh at 2.81 Å, 1 Ge at 2.95 Å, 2 In at 3.19 Å and 6 La (2 at 3.52, 2 at 3.54 and 2 at 3.56 Å)", "In2": "3 Rh (1 at 2.79 and 2 at 2.81 Å), 2 In at 3.19 Å and 6 La (2 at 3.42, 2 at 3.44 and 2 at 3.56 Å)", "Ge": "2 Rh at 2.53 and 2.54 Å (126° apart), 1 In at 2.95 Å and 6 La (2 at 3.13, 2 at 3.16 and 2 at 3.25 Å)"}, "lowest_mixture_of_other_formulas": [{"formula": "LaRhIn", "space_group": "Pnma", "share_of_atoms": 0.429, "formation_energy_eV_per_atom": -0.824, "structure_is_by_analogy": true}, {"formula": "La3RhIn3Ge2", "space_group": "P-62m", "share_of_atoms": 0.429, "formation_energy_eV_per_atom": -0.853, "structure_is_from": "OQMD"}, {"formula": "LaRhGe", "space_group": "P2_1/c", "share_of_atoms": 0.143, "formation_energy_eV_per_atom": -0.985, "structure_is_from": "Alexandria"}], "energy_above_that_mixture_meV_per_atom": 3}, "structure": {"cell": {"a": 11.758, "c": 4.245}, "sites": [["La", "1a", 0, 0, 0], ["La", "3j", 0.0706, 0.376, 0], ["La", "3j", 0.3764, 0.2926, 0], ["Rh", "1c", "1/3", "2/3", 0], ["Rh", "1e", "2/3", "1/3", 0], ["Rh", "3k", 0.2511, 0.0858, 0.5], ["In", "3k", 0.1681, 0.6482, 0.5], ["In", "3k", 0.5187, 0.1696, 0.5], ["Ge", "3k", 0.0816, 0.8441, 0.5]], "relaxed_in": "r²SCAN", "before_relaxation": {"source": "a guess, made by putting other elements into another crystal's structure, and relaxing or resizing it with learned potentials", "space_group": "P-6", "cell": {"a": 11.675, "c": 4.262}, "sites": [["La", "1a", 0, 0, 0], ["La", "3j", 0.0754, 0.3839, 0], ["La", "3j", 0.3776, 0.2883, 0], ["Rh", "1c", "1/3", "2/3", 0], ["Rh", "1e", "2/3", "1/3", 0], ["Rh", "3k", 0.2537, 0.0907, 0.5], ["In", "3k", 0.1676, 0.6494, 0.5], ["In", "3k", 0.5222, 0.1669, 0.5], ["Ge", "3k", 0.0847, 0.8478, 0.5]]}}, "notes_on_the_results": {"notes": ["The relaxed crystal is itself among the listed phases, one built by analogy with a form of Pr₇Ni₅In₆Ge₃.", "No lower state came from starting with parallel or opposed spins."]}, "run_times": {"relaxation_and_ground_state": ["The learned potential PET-MAD, first guess at the structure, which DFT may not use (21 atoms): 13 s on 4 vCPUs (Intel Xeon).", "r²SCAN single point, 3 runs (21 atoms): from 45 s (81 k-points, light settings) to 62 s (24 k-points, spin-polarised) on 4 vCPUs (Intel Xeon), summing to 2.6 min.", "r²SCAN single point, 10 runs: from 16 s to 50 s (both of those: 21 atoms, 81 k-points, spin-polarised, light settings) on 16 vCPUs, summing to 4.8 min.", "r²SCAN relaxation (21 atoms, 144 k-points, 6 steps): 24 s on 16 vCPUs (AMD EPYC).", "r²SCAN single point with band energies (21 atoms, 144 k-points, bands at 72 k-points): 91 s on 16 vCPUs (Intel Xeon).", "Together these used 2.0 vCPU-hours."]}}